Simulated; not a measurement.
{"formula": "YAlSi", "space_group": "I4_1md", "property": "plasma frequency and Fermi velocity", "method": {"name": "r²SCAN", "program": "The DFT code and BoltzTraP2 26.3.1", "known_error": "In our tests on 28 metals, its plasma frequencies missed the measured ones by 13% in the median and were mostly too high, most of all in the magnets Fe and FeSn, at 1.7 and 2.6 times the measured."}, "notes": ["BoltzTraP2 interpolated the bands from 7322 irreducible k-points. The sums over the Fermi surface are at 300 K, without spin–orbit coupling. The plasma frequency is Drude's, unscreened. All electrons are taken to have one mean free path λ, which isn't calculated. Correlations that make electrons heavier are left out."], "caution": "Some of these results are doubtful; see the notes after them.", "structure": {"cell": {"a": 4.107, "c": 14.436}, "sites": [["Y", "4a", 0, 0, 0], ["Al", "4a", 0, 0, 0.416], ["Si", "4a", 0, 0, 0.5809]], "relaxed_in": "r²SCAN", "starting_structure": "a calculated one from the Alexandria database"}, "values": {"plasma_frequency_eV": 1.3, "rms_fermi_velocity_1e5_m_per_s": 4.72, "resistivity_times_mean_free_path_1e-16_ohm_m2": 148, "lowest_plasma_frequency_eV": 1.03, "highest_plasma_frequency_eV": 1.42, "resistivity_times_mean_free_path_along_best_axis_1e-16_ohm_m2": 131, "resistivity_times_mean_free_path_along_worst_axis_1e-16_ohm_m2": 200}, "ground_state": {"method": "r²SCAN", "program": "dft", "energy_above_hull_meV_per_atom": 0, "magnetic_order": "none"}, "notes_on_the_results": {"notes": ["The plasma frequency is 1.42 eV in the ab plane and 1.03 along c, with a root mean square of 1.30. On their own k-mesh, these sums have 0.059 states per eV and atom at the Fermi level.", "The resistivity times λ is 131 × 10⁻¹⁶ Ω m² in the ab plane and 200 along c, with a harmonic mean of 148.", "In this method it has few carriers, whose number rests on a slight overlap of the bands, so these figures are only rough."]}, "run_times": {"this_property": ["r²SCAN single point with band energies, 2 runs (6 atoms, 400 k-points): 11 s (bands at 65 k-points) and 16 s (bands at 161 k-points) on 4 vCPUs (AMD EPYC).", "r²SCAN single point with band energies, 11 runs (6 atoms, 400 k-points): from 7 s (bands at 320 k-points) to 31 s (bands at 2,669 k-points) on 16 vCPUs (AMD EPYC), summing to 2.8 min.", "BoltzTraP2, band interpolation and Boltzmann transport, 5 runs (6 atoms, 4 bands): from 5 s (387 irreducible k-points) to 56 s (2,669 irreducible k-points) on 4 vCPUs (Intel Xeon), summing to 84 s.", "BoltzTraP2, band interpolation and Boltzmann transport (6 atoms, 4 bands, 7,322 irreducible k-points): 4.1 min on 32 vCPUs (AMD EPYC).", "Together these used 3.0 vCPU-hours."]}}